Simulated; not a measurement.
{"formula": "YMg3Zn4", "space_group": "P4/mmm", "property": "orbital make-up of the electronic states", "method": {"name": "r²SCAN, with Löwdin's projections of the states", "program": "our DFT code", "known_error": "In our tests on 61 crystals, our DFT code and VASP agreed within 0.05 eV on a centre and 1 point on a share nine times in ten, but another choice of orbitals often changes a share by 10 to 60% of itself, and typically moves a centre by 0.1 eV, or by 0.3 for an early metal's d and 0.7 for a metal's p."}, "notes": ["Our DFT code projects the states on free atoms' orbitals, made orthogonal by Löwdin's method, and our own script averages over energy, so counts and shares are approximate.", "A shell's centre is the mean energy of the middle 80% of its filled states, over all its element's atoms, and its marks are the means around their 10% and 90% points. Its count includes its share of the bonds, so a formally empty shell has one too.", "In our tests against measurement (in arXiv:1505.05245 and arXiv:2007.11150), r²SCAN put the d states of Zn and Cd 1.6 to 3.2 eV too high.", "Energies are from the Fermi level, and states are counted down to −17 eV. A shell may have gaps between its marks, so its centre is a mean and needn't be a level. Weight in a distant band can pull a mark far out, and the centre too.", "Densities of states are of both spins, and are converged to about 5%, except beside narrow peaks and in dips. Those at the Fermi level are averaged over about 0.1 eV, so beside a steep edge they take in its tail.", "The d shell of Y is wide enough to take in part of the neighbours' states, so its weight in the filled states and at the Fermi level can be too high."], "caution": "Some of these results are doubtful; see the notes after them.", "structure": {"cell": {"a": 4.619, "c": 6.996}, "sites": [["Y", "1a", 0, 0, 0], ["Mg", "1b", 0, 0, 0.5], ["Mg", "1c", 0.5, 0.5, 0], ["Mg", "1d", 0.5, 0.5, 0.5], ["Zn", "4i", 0, 0.5, 0.2661]], "relaxed_in": "r²SCAN", "starting_structure": "a calculated one from the Alexandria database"}, "values": {"filled_shells": {"Y 4d": {"electrons_per_atom": 3.3, "centre_eV": -1.79, "lower_mark_eV": -5.0, "upper_mark_eV": -0.2}, "Zn 3d": {"electrons_per_atom": 10.0, "centre_eV": -7.44, "lower_mark_eV": -7.6, "upper_mark_eV": -7.3}}, "states_at_the_fermi_level_per_eV_per_atom": 0.43, "mean_states_per_eV_per_atom_in_ranges_from_the_fermi_level": {"−1.5 to 0 eV": 0.43, "−0.3 to 0 eV": 0.43, "0 to 0.3 eV": 0.34, "0 to 1.5 eV": 0.31}, "shares_at_the_fermi_level_percent": {"Y 4d": 37, "Zn 3d": 1, "the rest": 62}, "states_at_the_fermi_level_per_eV_per_atom_of_its_element": {"Y 4d": 1.28, "Zn 3d": 0.007}}, "ground_state": {"method": "r²SCAN", "program": "our DFT code", "energy_above_hull_meV_per_atom": 56, "magnetic_order": "none"}, "notes_on_the_results": {"notes": ["Within 1.5 eV of the Fermi level the density of states, per eV and atom and averaged over about 0.1 eV, is highest (0.48) at −0.75 eV. Within 1.5 eV of the Fermi level it is lowest (0.25) at +0.85 eV.", "The rest of the states lies in shells that aren't named, such as most elements' outer s, or in no orbital, as between the atoms. At the Fermi level it is so large that the named shells are a poor description. Most metals' empty p shells aren't projected on, so their neighbours' counts and shares take in part of that weight."]}, "run_times": {"this_property": ["Our DFT code, r²SCAN single point with density of states (8 atoms, 320 k-points, 1,960-point k-mesh for the density of states): 10 s on 16 vCPUs (AMD EPYC)."]}}